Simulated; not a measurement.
{"formula": "Cu2Au12Zn5", "space_group": "C2/m", "property": "Bader charges", "method": {"name": "r²SCAN, with Bader's analysis of the density", "program": "our DFT code", "known_error": "In our tests on over 100 crystals, our DFT code's and VASP's mean charges of an element differed by 0.01 e in the median, and by about 0.3 e at most, in perchlorates, where our DFT code's match a calculation with all the electrons."}, "notes": ["Sites are numbered by element in the order of the structure's list, and are given only where an element's atoms differ by 0.05 e or more.", "A Bader charge is not an oxidation state: in a salt it's usually smaller, and in an alloy it also counts how the atoms share the space.", "Our own script averages the atoms' charges, and gives any maximum of the density on a bond between two like atoms of a non-metal or metalloid to those atoms.", "Electrons between the atoms, as in an electride, count as an atom's unless the density has a maximum there.", "The values leave out spin–orbit coupling."], "structure": {"cell": {"a": 12.964, "b": 7.304, "c": 6.74, "beta": 98.6}, "sites": [["Cu", "4g", 0, 0.1968, 0], ["Au", "4i", 0.1328, 0, 0.8459], ["Au", "4i", 0.4589, 0, 0.7854], ["Au", "8j", 0.1077, 0.3005, 0.5811], ["Au", "8j", 0.187, 0.2004, 0.2046], ["Zn", "2c", 0, 0, 0.5], ["Zn", "4i", 0.2424, 0, 0.5531], ["Zn", "4i", 0.336, 0, 0.0636]], "relaxed_in": "r²SCAN", "starting_structure": "a calculated one from the Alexandria database"}, "values": {"mean_charges_e": {"Cu": 0.35, "Au": -0.34, "Zn": 0.67}, "charges_of_unlike_sites_e": {"Au1": -0.38, "Au2": -0.32, "Au3": -0.32, "Au4": -0.35}, "mean_basin_volumes_Å3": {"Cu": 12.4, "Au": 19.4, "Zn": 11.7}}, "ground_state": {"method": "r²SCAN", "program": "our DFT code", "energy_above_hull_meV_per_atom": 47, "magnetic_order": "none"}, "run_times": {"this_property": ["Our DFT code, r²SCAN single point with Bader charges (19 atoms, 336 k-points): 54 s on 16 vCPUs (Intel Xeon)."]}}